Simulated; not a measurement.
{"material": "amorphous Sc₀.₆Ca₀.₄O₁.₃ on GaN", "family": "amorphous insulators on GaN and silicon carbide", "design": {"channel": "GaN", "host": "Sc", "guest": "Ca", "share": 0.4, "nitrogen": 0}, "what": "one periodic stack of amorphous Sc₀.₆Ca₀.₄O₁.₃ and GaN(0001), with two interfaces", "formula": "Ca20Ga120Sc30H18N120O74", "method": "Quenched from the melt with the learned potential PET-MAD, and partly relaxed in r²SCAN with the channel's inner planes held. The barriers use this stack's line-up, HSE06 edges for the channel, and dielectric-dependent PBE0 edges for the vibrating glass. The channel is two mirrored halves, whose backs are capped with hydrogen and face each other across a gap.", "check_against_measurements": {"summary": "Barriers for holes were compared with 18 photoemission values from three groups, mostly of simple oxides on GaN. A change of insulator within one group's values was 0.63 eV off, against 1.03 eV for predicting no change, but among the metal oxides alone it was hardly better than predicting no change. Barriers for electrons failed the same check (1.6 eV off, no better than no change), and oxynitrides, the interface's own dipole and the other properties are unchecked.", "properties": {"barrier for holes": {"bar": "missed, with an error in a change of 0.63 eV, where 0.5 was allowed and predicting no change gives 1.03", "least_change_taken_as_resolved": "0.65 eV"}}, "failed": {"barrier for electrons": "an error in a change of 1.63 eV, against a bar of 0.50 and 1.60 for predicting no change"}}, "known_limit": "Against 12 measured cases on GaN and SiC, ten of this method's conduction edges were within about 0.8 eV, as often high as low. MgO's was about 3 eV too low, and that of an oxide of Al and Ti 1.5 eV too high. So a change in the barrier for electrons between insulators was no better than predicting none.", "caveats": ["By our own rule, a cell is partly crystallised if its cations' strongest Bragg peak is over half a perfect crystal's. Glassy ones have 0.15 to 0.4 of it, and some lie between.", "The hybrid's gaps of these glasses can miss those of real films by about 2 eV either way. Silica's is 9.9 eV against a measured 8.9 (Afanas'ev and Stesmans, 2000), and MgO's barriers on GaN are 2.3 eV for holes and 0.1 for electrons, against a measured 1.2 and 2.8 (Supardan and colleagues, 2019)."], "quench_ps": 13.8, "partly_crystallised": false, "strongest_bragg_peak_of_the_cations": 0.378, "barriers_ev": {"electrons": 1.665, "holes": 0.835}, "r2scan_gap_at_one_k_point_ev": 2.206, "largest_force_left_ev_angstrom": 0.048, "structure_from_learned_potential": {"lattice_angstrom": [[9.567, 5.524, 0.0], [-9.567, 5.524, 0.0], [0.0, 0.0, 48.218]], "sites_fractional": [["Ga", 0.0054, 0.5028, 0.5836], ["Ga", 0.1711, 0.8343, 0.584], ["Ga", 0.0017, 0.0013, 0.5825], ["Ga", 0.168, 0.333, 0.582], ["Ga", 0.3359, 0.6675, 0.5823], ["Ga", 0.3313, 0.1655, 0.582], ["Ga", 0.5004, 0.501, 0.5812], ["Ga", 0.6682, 0.8325, 0.5819], ["Ga", 0.4997, 0.9984, 0.5824], ["Ga", 0.6668, 0.3326, 0.5739], ["Ga", 0.8369, 0.6669, 0.5833], ["Ga", 0.8347, 0.165, 0.5831], ["N", 0.1691, 0.6677, 0.5691], ["N", 0.3349, 0.0001, 0.5688], ["N", 0.1661, 0.1668, 0.5681], ["N", 0.333, 0.5005, 0.5682], ["N", 0.5021, 0.8331, 0.5686], ["N", 0.4995, 0.3327, 0.5681], ["N", 0.6707, 0.6671, 0.5688], ["N", 0.8338, 0.9991, 0.5686], ["N", 0.6677, 0.1652, 0.5688], ["N", 0.8368, 0.4998, 0.5689], ["N", 0.0034, 0.8338, 0.5697], ["N", 1.0, 0.334, 0.5695], ["Ga", 0.1674, 0.6673, 0.5286], ["Ga", 0.333, 0.9994, 0.5285], ["Ga", 0.166, 0.1666, 0.528], ["Ga", 0.3326, 0.5002, 0.528], ["Ga", 0.5002, 0.8327, 0.5282], ["Ga", 0.4977, 0.333, 0.5271], ["Ga", 0.6677, 0.6673, 0.5283], ["Ga", 0.8337, 0.9997, 0.5283], ["Ga", 0.6669, 0.164, 0.5274], ["Ga", 0.8363, 0.5025, 0.5275], ["Ga", 0.0012, 0.8339, 0.5289], ["Ga", 0.0001, 0.3336, 0.5287], ["N", 0.0, 0.5, 0.5148], ["N", 0.1667, 0.8333, 0.5148], ["N", 0.0, 0.0, 0.5148], ["N", 0.1667, 0.3333, 0.5148], ["N", 0.3333, 0.6667, 0.5148], ["N", 0.3333, 0.1667, 0.5148], ["N", 0.5, 0.5, 0.5148], ["N", 0.6667, 0.8333, 0.5148], ["N", 0.5, 0.0, 0.5148], ["N", 0.6667, 0.3333, 0.5148], ["N", 0.8333, 0.6667, 0.5148], ["N", 0.8333, 0.1667, 0.5148], ["Ga", 0.0, 0.5, 0.4742], ["Ga", 0.1667, 0.8333, 0.4742], ["Ga", 0.0, 0.0, 0.4742], ["Ga", 0.1667, 0.3333, 0.4742], ["Ga", 0.3333, 0.6667, 0.4742], ["Ga", 0.3333, 0.1667, 0.4742], ["Ga", 0.5, 0.5, 0.4742], ["Ga", 0.6667, 0.8333, 0.4742], ["Ga", 0.5, 0.0, 0.4742], ["Ga", 0.6667, 0.3333, 0.4742], ["Ga", 0.8333, 0.6667, 0.4742], ["Ga", 0.8333, 0.1667, 0.4742], ["N", 0.1667, 0.6667, 0.4609], ["N", 0.3333, 1.0, 0.4609], ["N", 0.1667, 0.1667, 0.4609], ["N", 0.3333, 0.5, 0.4609], ["N", 0.5, 0.8333, 0.4609], ["N", 0.5, 0.3333, 0.4609], ["N", 0.6667, 0.6667, 0.4609], ["N", 0.8333, 1.0, 0.4609], ["N", 0.6667, 0.1667, 0.4609], ["N", 0.8333, 0.5, 0.4609], ["N", 0.0, 0.8333, 0.4609], ["N", 1.0, 0.3333, 0.4609], ["Ga", 0.1667, 0.6667, 0.4203], ["Ga", 0.3333, 1.0, 0.4203], ["Ga", 0.1667, 0.1667, 0.4203], ["Ga", 0.3333, 0.5, 0.4203], ["Ga", 0.5, 0.8333, 0.4203], ["Ga", 0.5, 0.3333, 0.4203], ["Ga", 0.6667, 0.6667, 0.4203], ["Ga", 0.8333, 1.0, 0.4203], ["Ga", 0.6667, 0.1667, 0.4203], ["Ga", 0.8333, 0.5, 0.4203], ["Ga", 0.0, 0.8333, 0.4203], ["Ga", 1.0, 0.3333, 0.4203], ["N", 0.0, 0.5, 0.407], ["N", 0.1667, 0.8333, 0.407], ["N", 0.0, 0.0, 0.407], ["N", 0.1667, 0.3333, 0.407], ["N", 0.3333, 0.6667, 0.407], ["N", 0.3333, 0.1667, 0.407], ["N", 0.5, 0.5, 0.407], ["N", 0.6667, 0.8333, 0.407], ["N", 0.5, 0.0, 0.407], ["N", 0.6667, 0.3333, 0.407], ["N", 0.8333, 0.6667, 0.407], ["N", 0.8333, 0.1667, 0.407], ["Ga", 0.0, 0.5, 0.3664], ["Ga", 0.1667, 0.8333, 0.3664], ["Ga", 0.0, 0.0, 0.3664], ["Ga", 0.1667, 0.3333, 0.3664], ["Ga", 0.3333, 0.6667, 0.3664], ["Ga", 0.3333, 0.1667, 0.3664], ["Ga", 0.5, 0.5, 0.3664], ["Ga", 0.6667, 0.8333, 0.3664], ["Ga", 0.5, 0.0, 0.3664], ["Ga", 0.6667, 0.3333, 0.3664], ["Ga", 0.8333, 0.6667, 0.3664], ["Ga", 0.8333, 0.1667, 0.3664], ["N", 0.1667, 0.6667, 0.3532], ["N", 0.3333, 1.0, 0.3532], ["N", 0.1667, 0.1667, 0.3532], ["N", 0.3333, 0.5, 0.3532], ["N", 0.5, 0.8333, 0.3532], ["N", 0.5, 0.3333, 0.3532], ["N", 0.6667, 0.6667, 0.3532], ["N", 0.8333, 1.0, 0.3532], ["N", 0.6667, 0.1667, 0.3532], ["N", 0.8333, 0.5, 0.3532], ["N", 0.0, 0.8333, 0.3532], ["N", 1.0, 0.3333, 0.3532], ["H", 0.3333, 1.0, 0.332], ["H", 0.1667, 0.1667, 0.332], ["H", 0.3333, 0.5, 0.332], ["H", 0.5, 0.8333, 0.332], ["H", 0.6667, 0.6667, 0.332], ["H", 0.6667, 0.1667, 0.332], ["H", 0.8333, 0.5, 0.332], ["H", 0.0, 0.8333, 0.332], ["H", 1.0, 0.3333, 0.332], ["Ga", 0.9996, 0.5008, 0.9997], ["Ga", 0.1691, 0.834, 0.001], ["Ga", 0.0022, 0.0008, 0.0011], ["Ga", 0.1686, 0.3333, 1.0], ["Ga", 0.3333, 0.6654, 0.9996], ["Ga", 0.335, 0.1682, 0.0014], ["Ga", 0.4996, 0.5003, 0.0009], ["Ga", 0.6675, 0.8339, 0.9997], ["Ga", 0.5024, 0.0009, 0.0003], ["Ga", 0.6678, 0.3352, 0.0019], ["Ga", 0.8328, 0.6662, 0.0005], ["Ga", 0.832, 0.1631, 0.9988], ["N", 0.1672, 0.6657, 0.0133], ["N", 0.3366, 0.0018, 0.0138], ["N", 0.1676, 0.167, 0.0139], ["N", 0.3329, 0.4997, 0.0137], ["N", 0.5007, 0.8332, 0.0128], ["N", 0.5012, 0.3346, 0.0141], ["N", 0.6666, 0.6679, 0.0135], ["N", 0.8339, 0.9999, 0.0131], ["N", 0.6694, 0.1676, 0.0132], ["N", 0.8341, 0.5009, 0.014], ["N", 0.0004, 0.8331, 0.0134], ["N", 0.9986, 0.331, 0.0121], ["Ga", 0.1669, 0.6663, 0.0537], ["Ga", 0.334, 0.0002, 0.0541], ["Ga", 0.1669, 0.167, 0.0542], ["Ga", 0.3332, 0.5001, 0.0539], ["Ga", 0.5, 0.833, 0.0536], ["Ga", 0.5002, 0.3337, 0.0543], ["Ga", 0.6668, 0.667, 0.0539], ["Ga", 0.8332, 0.0001, 0.0538], ["Ga", 0.6673, 0.1666, 0.0539], ["Ga", 0.834, 0.5005, 0.0542], ["Ga", 0.0, 0.8332, 0.0539], ["Ga", 0.9997, 0.3329, 0.0532], ["N", 0.0, 0.5, 0.0671], ["N", 0.1667, 0.8333, 0.0671], ["N", 0.0, 0.0, 0.0671], ["N", 0.1667, 0.3333, 0.0671], ["N", 0.3333, 0.6667, 0.0671], ["N", 0.3333, 0.1667, 0.0671], ["N", 0.5, 0.5, 0.0671], ["N", 0.6667, 0.8333, 0.0671], ["N", 0.5, 0.0, 0.0671], ["N", 0.6667, 0.3333, 0.0671], ["N", 0.8333, 0.6667, 0.0671], ["N", 0.8333, 0.1667, 0.0671], ["Ga", 0.0, 0.5, 0.1077], ["Ga", 0.1667, 0.8333, 0.1077], ["Ga", 0.0, 0.0, 0.1077], ["Ga", 0.1667, 0.3333, 0.1077], ["Ga", 0.3333, 0.6667, 0.1077], ["Ga", 0.3333, 0.1667, 0.1077], ["Ga", 0.5, 0.5, 0.1077], ["Ga", 0.6667, 0.8333, 0.1077], ["Ga", 0.5, 0.0, 0.1077], ["Ga", 0.6667, 0.3333, 0.1077], ["Ga", 0.8333, 0.6667, 0.1077], ["Ga", 0.8333, 0.1667, 0.1077], ["N", 0.1667, 0.6667, 0.121], ["N", 0.3333, 1.0, 0.121], ["N", 0.1667, 0.1667, 0.121], ["N", 0.3333, 0.5, 0.121], ["N", 0.5, 0.8333, 0.121], ["N", 0.5, 0.3333, 0.121], ["N", 0.6667, 0.6667, 0.121], ["N", 0.8333, 1.0, 0.121], ["N", 0.6667, 0.1667, 0.121], ["N", 0.8333, 0.5, 0.121], ["N", 0.0, 0.8333, 0.121], ["N", 1.0, 0.3333, 0.121], ["Ga", 0.1667, 0.6667, 0.1616], ["Ga", 0.3333, 1.0, 0.1616], ["Ga", 0.1667, 0.1667, 0.1616], ["Ga", 0.3333, 0.5, 0.1616], ["Ga", 0.5, 0.8333, 0.1616], ["Ga", 0.5, 0.3333, 0.1616], ["Ga", 0.6667, 0.6667, 0.1616], ["Ga", 0.8333, 1.0, 0.1616], ["Ga", 0.6667, 0.1667, 0.1616], ["Ga", 0.8333, 0.5, 0.1616], ["Ga", 0.0, 0.8333, 0.1616], ["Ga", 1.0, 0.3333, 0.1616], ["N", 0.0, 0.5, 0.1749], ["N", 0.1667, 0.8333, 0.1749], ["N", 0.0, 0.0, 0.1749], ["N", 0.1667, 0.3333, 0.1749], ["N", 0.3333, 0.6667, 0.1749], ["N", 0.3333, 0.1667, 0.1749], ["N", 0.5, 0.5, 0.1749], ["N", 0.6667, 0.8333, 0.1749], ["N", 0.5, 0.0, 0.1749], ["N", 0.6667, 0.3333, 0.1749], ["N", 0.8333, 0.6667, 0.1749], ["N", 0.8333, 0.1667, 0.1749], ["Ga", 0.0, 0.5, 0.2155], ["Ga", 0.1667, 0.8333, 0.2155], ["Ga", 0.0, 0.0, 0.2155], ["Ga", 0.1667, 0.3333, 0.2155], ["Ga", 0.3333, 0.6667, 0.2155], ["Ga", 0.3333, 0.1667, 0.2155], ["Ga", 0.5, 0.5, 0.2155], ["Ga", 0.6667, 0.8333, 0.2155], ["Ga", 0.5, 0.0, 0.2155], ["Ga", 0.6667, 0.3333, 0.2155], ["Ga", 0.8333, 0.6667, 0.2155], ["Ga", 0.8333, 0.1667, 0.2155], ["N", 0.1667, 0.6667, 0.2287], ["N", 0.3333, 1.0, 0.2287], ["N", 0.1667, 0.1667, 0.2287], ["N", 0.3333, 0.5, 0.2287], ["N", 0.5, 0.8333, 0.2287], ["N", 0.5, 0.3333, 0.2287], ["N", 0.6667, 0.6667, 0.2287], ["N", 0.8333, 1.0, 0.2287], ["N", 0.6667, 0.1667, 0.2287], ["N", 0.8333, 0.5, 0.2287], ["N", 0.0, 0.8333, 0.2287], ["N", 1.0, 0.3333, 0.2287], ["H", 0.3333, 1.0, 0.2499], ["H", 0.1667, 0.1667, 0.2499], ["H", 0.3333, 0.5, 0.2499], ["H", 0.5, 0.8333, 0.2499], ["H", 0.6667, 0.6667, 0.2499], ["H", 0.6667, 0.1667, 0.2499], ["H", 0.8333, 0.5, 0.2499], ["H", 0.0, 0.8333, 0.2499], ["H", 1.0, 0.3333, 0.2499], ["O", 0.3484, 0.9233, 0.7317], ["O", 0.8238, 0.6589, 0.9622], ["O", 0.4977, 0.6365, 0.673], ["O", 0.0369, 0.6808, 0.6766], ["Sc", 0.3419, 0.0057, 0.9409], ["O", 0.3347, 0.4579, 0.721], ["Sc", 0.3307, 0.6171, 0.6993], ["Ca", 0.3552, 0.0286, 0.6475], ["O", 0.6399, 0.6393, 0.7259], ["O", 0.6615, 0.5059, 0.9153], ["O", 0.4959, 0.6398, 0.915], ["O", 0.0166, 0.5159, 0.6219], ["O", 0.8963, 0.0942, 0.7868], ["O", 0.2118, 0.6282, 0.7305], ["Sc", 0.6447, 0.7625, 0.7604], ["O", 0.01, 0.1378, 0.912], ["Sc", 0.509, 0.847, 0.6415], ["Sc", 0.1856, 0.1752, 0.6448], ["O", 0.1817, 0.8287, 0.6222], ["O", 0.9687, 0.1451, 0.6698], ["O", 0.5057, 0.1743, 0.9183], ["O", 0.6737, 0.4789, 0.6798], ["O", 0.9096, 0.6059, 0.8577], ["Ca", 0.9999, 0.3263, 0.9366], ["Sc", 0.5, 0.3379, 0.9382], ["O", 0.9724, 0.6311, 0.7426], ["O", 0.8159, 0.8219, 0.9155], ["Sc", 0.0939, 0.1031, 0.8718], ["Ca", 0.6679, 0.6452, 0.6438], ["Sc", 0.7797, 0.0722, 0.7536], ["Sc", 0.6684, 0.1892, 0.9395], ["O", 0.7714, 0.7689, 0.7901], ["O", 0.6679, 0.8349, 0.6212], ["Sc", 0.3414, 0.4909, 0.6422], ["O", 0.3332, 0.3422, 0.6677], ["O", 0.5003, 0.4986, 0.9625], ["Sc", 0.4242, 0.4404, 0.7613], ["O", 0.1693, 0.4971, 0.9117], ["O", 0.4933, 0.5029, 0.6183], ["Ca", 0.3245, 0.2201, 0.8126], ["Sc", 0.3884, 0.7741, 0.7557], ["O", 0.8228, 0.3366, 0.9155], ["O", 0.5922, 0.9178, 0.7688], ["O", 0.9549, 0.6561, 0.8023], ["O", 0.3349, 0.6576, 0.9615], ["O", 0.827, 0.3245, 0.6792], ["O", 0.1185, 0.949, 0.8064], ["O", 0.3399, 0.1761, 0.9629], ["Ca", 0.9795, 0.827, 0.7693], ["O", 0.6611, 0.6178, 0.8569], ["O", 0.6789, 0.839, 0.9608], ["O", 0.8252, 0.8244, 0.674], ["O", 0.5033, 0.9909, 0.6202], ["Sc", 0.2889, 0.9218, 0.8067], ["O", 0.029, 0.4087, 0.7833], ["Ca", 0.1707, 0.6747, 0.9348], ["Sc", 0.1794, 0.6743, 0.6466], ["Sc", 0.6636, 0.7997, 0.6991], ["Sc", 0.8209, 0.6893, 0.8812], ["O", 0.1829, 0.848, 0.9633], ["O", 0.197, 0.5201, 0.6673], ["Sc", 0.8554, 0.9934, 0.9383], ["Sc", 0.4792, 0.4442, 0.6977], ["O", 0.6654, 0.3372, 0.9627], ["O", 0.6647, 0.9669, 0.6743], ["O", 0.2916, 0.1889, 0.8609], ["Ca", 0.0275, 0.0378, 0.7046], ["Sc", 0.6593, 0.6636, 0.9389], ["Sc", 0.4908, 0.9647, 0.7014], ["O", 0.5039, 0.1317, 0.6821], ["O", 0.8405, 0.6514, 0.6208], ["O", 0.5127, 0.3282, 0.7275], ["O", 0.8147, 0.1408, 0.9589], ["O", 0.0374, 0.1743, 0.8393], ["O", 0.9664, 0.887, 0.8608], ["O", 0.1757, 0.3301, 0.9617], ["O", 0.1941, 0.0237, 0.9149], ["O", 0.2434, 0.7582, 0.7832], ["O", 0.0476, 0.8743, 0.725], ["Ca", 0.4818, 0.1403, 0.7535], ["O", 0.9471, 0.1991, 0.7267], ["Ca", 0.1275, 0.3916, 0.7418], ["Sc", 0.1427, 0.7692, 0.7161], ["O", 0.6655, 0.1405, 0.7252], ["Ca", 0.8469, 0.498, 0.651], ["Ca", 0.876, 0.9489, 0.8209], ["O", 0.3192, 0.1629, 0.6192], ["Sc", 0.0565, 0.2631, 0.8005], ["O", 0.9706, 0.6452, 0.9123], ["Ca", 0.0034, 0.3353, 0.6456], ["Ca", 0.4769, 0.4751, 0.881], ["Sc", 0.8352, 0.0011, 0.6421], ["Ca", 0.0109, 0.8386, 0.6471], ["O", 0.2268, 0.3032, 0.7779], ["O", 0.3543, 0.8201, 0.6716], ["O", 0.3417, 0.3383, 0.9175], ["Sc", 0.1797, 0.1709, 0.937], ["O", 0.8343, 0.1553, 0.6208], ["O", 0.7861, 0.9221, 0.7313], ["Sc", 0.0414, 0.7806, 0.8368], ["O", 0.9985, 0.0082, 0.621], ["Sc", 0.0501, 0.5936, 0.7762], ["Sc", 0.3236, 0.4992, 0.936], ["Sc", 0.8323, 0.5044, 0.9381], ["Ca", 0.9855, 0.4912, 0.8827], ["Ca", 0.4958, 0.8273, 0.9344], ["O", 0.2415, 0.8582, 0.8461], ["O", 0.1757, 0.3358, 0.6204], ["Ca", 0.8418, 0.6602, 0.7091], ["O", 0.4937, 0.7913, 0.718], ["O", 0.1661, 0.0285, 0.6698], ["Sc", 0.823, 0.1597, 0.6947], ["O", 0.5137, 0.0128, 0.9617], ["O", 0.4309, 0.1056, 0.7975], ["O", 0.346, 0.8737, 0.9139], ["O", 0.5151, 0.4121, 0.7934], ["O", 0.3458, 0.6739, 0.6215], ["Ca", 0.0111, 0.8353, 0.9361], ["Sc", 0.6436, 0.2957, 0.6994], ["Ca", 0.3414, 0.0231, 0.8795], ["O", 0.0081, 0.0116, 0.9622], ["O", 0.9872, 0.5004, 0.9618], ["O", 0.4436, 0.6274, 0.769], ["Ca", 0.7149, 0.567, 0.8139]]}, "structure_after_r2scan": {"lattice_angstrom": [[9.567, 5.524, 0.0], [-9.567, 5.524, 0.0], [0.0, 0.0, 48.218]], "sites_fractional": [["Ga", 0.0047, 0.5013, 0.5837], ["Ga", 0.1702, 0.8326, 0.584], ["Ga", 0.001, 0.9999, 0.5825], ["Ga", 0.1675, 0.3315, 0.5821], ["Ga", 0.335, 0.666, 0.5825], ["Ga", 0.3307, 0.1639, 0.5823], ["Ga", 0.4996, 0.5, 0.5811], ["Ga", 0.6673, 0.8311, 0.5821], ["Ga", 0.499, 0.9965, 0.5827], ["Ga", 0.6665, 0.3318, 0.5742], ["Ga", 0.8359, 0.6652, 0.5833], ["Ga", 0.8344, 0.1639, 0.583], ["N", 0.1685, 0.6664, 0.5692], ["N", 0.3345, 0.9988, 0.5689], ["N", 0.1658, 0.1655, 0.5682], ["N", 0.3321, 0.4994, 0.5683], ["N", 0.5014, 0.8315, 0.5686], ["N", 0.4989, 0.3315, 0.5682], ["N", 0.6701, 0.6661, 0.5688], ["N", 0.8333, 0.9977, 0.5687], ["N", 0.667, 0.1639, 0.5689], ["N", 0.8365, 0.4988, 0.5688], ["N", 0.0027, 0.8325, 0.5698], ["N", 0.9999, 0.3329, 0.5694], ["Ga", 0.1674, 0.6672, 0.5288], ["Ga", 0.3329, 0.9992, 0.5287], ["Ga", 0.166, 0.1665, 0.5282], ["Ga", 0.3324, 0.5002, 0.5282], ["Ga", 0.5, 0.8326, 0.5284], ["Ga", 0.4976, 0.3329, 0.5273], ["Ga", 0.6677, 0.6673, 0.5285], ["Ga", 0.8336, 0.9994, 0.5285], ["Ga", 0.6667, 0.1638, 0.5277], ["Ga", 0.8363, 0.5024, 0.5277], ["Ga", 0.0011, 0.8338, 0.529], ["Ga", 0.0003, 0.3336, 0.5289], ["N", 0.0, 0.5, 0.5148], ["N", 0.1667, 0.8333, 0.5148], ["N", 0.0, 0.0, 0.5148], ["N", 0.1667, 0.3333, 0.5148], ["N", 0.3333, 0.6667, 0.5148], ["N", 0.3333, 0.1667, 0.5148], ["N", 0.5, 0.5, 0.5148], ["N", 0.6667, 0.8333, 0.5148], ["N", 0.5, 0.0, 0.5148], ["N", 0.6667, 0.3333, 0.5148], ["N", 0.8333, 0.6667, 0.5148], ["N", 0.8333, 0.1667, 0.5148], ["Ga", 0.0, 0.5, 0.4742], ["Ga", 0.1667, 0.8333, 0.4742], ["Ga", 0.0, 0.0, 0.4742], ["Ga", 0.1667, 0.3333, 0.4742], ["Ga", 0.3333, 0.6667, 0.4742], ["Ga", 0.3333, 0.1667, 0.4742], ["Ga", 0.5, 0.5, 0.4742], ["Ga", 0.6667, 0.8333, 0.4742], ["Ga", 0.5, 0.0, 0.4742], ["Ga", 0.6667, 0.3333, 0.4742], ["Ga", 0.8333, 0.6667, 0.4742], ["Ga", 0.8333, 0.1667, 0.4742], ["N", 0.1667, 0.6667, 0.4609], ["N", 0.3333, 1.0, 0.4609], ["N", 0.1667, 0.1667, 0.4609], ["N", 0.3333, 0.5, 0.4609], ["N", 0.5, 0.8333, 0.4609], ["N", 0.5, 0.3333, 0.4609], ["N", 0.6667, 0.6667, 0.4609], ["N", 0.8333, 1.0, 0.4609], ["N", 0.6667, 0.1667, 0.4609], ["N", 0.8333, 0.5, 0.4609], ["N", 0.0, 0.8333, 0.4609], ["N", 1.0, 0.3333, 0.4609], ["Ga", 0.1667, 0.6667, 0.4203], ["Ga", 0.3333, 1.0, 0.4203], ["Ga", 0.1667, 0.1667, 0.4203], ["Ga", 0.3333, 0.5, 0.4203], ["Ga", 0.5, 0.8333, 0.4203], ["Ga", 0.5, 0.3333, 0.4203], ["Ga", 0.6667, 0.6667, 0.4203], ["Ga", 0.8333, 1.0, 0.4203], ["Ga", 0.6667, 0.1667, 0.4203], ["Ga", 0.8333, 0.5, 0.4203], ["Ga", 0.0, 0.8333, 0.4203], ["Ga", 1.0, 0.3333, 0.4203], ["N", 0.0, 0.5, 0.407], ["N", 0.1667, 0.8333, 0.407], ["N", 0.0, 0.0, 0.407], ["N", 0.1667, 0.3333, 0.407], ["N", 0.3333, 0.6667, 0.407], ["N", 0.3333, 0.1667, 0.407], ["N", 0.5, 0.5, 0.407], ["N", 0.6667, 0.8333, 0.407], ["N", 0.5, 0.0, 0.407], ["N", 0.6667, 0.3333, 0.407], ["N", 0.8333, 0.6667, 0.407], ["N", 0.8333, 0.1667, 0.407], ["Ga", 0.0, 0.5, 0.3664], ["Ga", 0.1667, 0.8333, 0.3664], ["Ga", 0.0, 0.0, 0.3664], ["Ga", 0.1667, 0.3333, 0.3664], ["Ga", 0.3333, 0.6667, 0.3664], ["Ga", 0.3333, 0.1667, 0.3664], ["Ga", 0.5, 0.5, 0.3664], ["Ga", 0.6667, 0.8333, 0.3664], ["Ga", 0.5, 0.0, 0.3664], ["Ga", 0.6667, 0.3333, 0.3664], ["Ga", 0.8333, 0.6667, 0.3664], ["Ga", 0.8333, 0.1667, 0.3664], ["N", 0.1667, 0.6667, 0.3532], ["N", 0.3333, 1.0, 0.3532], ["N", 0.1667, 0.1667, 0.3532], ["N", 0.3333, 0.5, 0.3532], ["N", 0.5, 0.8333, 0.3532], ["N", 0.5, 0.3333, 0.3532], ["N", 0.6667, 0.6667, 0.3532], ["N", 0.8333, 1.0, 0.3532], ["N", 0.6667, 0.1667, 0.3532], ["N", 0.8333, 0.5, 0.3532], ["N", 0.0, 0.8333, 0.3532], ["N", 1.0, 0.3333, 0.3532], ["H", 0.3333, 1.0, 0.332], ["H", 0.1667, 0.1667, 0.332], ["H", 0.3333, 0.5, 0.332], ["H", 0.5, 0.8333, 0.332], ["H", 0.6667, 0.6667, 0.332], ["H", 0.6667, 0.1667, 0.332], ["H", 0.8333, 0.5, 0.332], ["H", 0.0, 0.8333, 0.332], ["H", 1.0, 0.3333, 0.332], ["Ga", 0.9976, 0.5017, 0.9992], ["Ga", 0.1673, 0.835, 0.0006], ["Ga", 0.0009, 0.0021, 0.0008], ["Ga", 0.1666, 0.3341, 0.9995], ["Ga", 0.3314, 0.6663, 0.9995], ["Ga", 0.3333, 0.1696, 0.0006], ["Ga", 0.4978, 0.501, 0.0004], ["Ga", 0.6658, 0.835, 0.9997], ["Ga", 0.5007, 0.0024, 1.0], ["Ga", 0.666, 0.3365, 0.0011], ["Ga", 0.831, 0.6671, 0.0001], ["Ga", 0.8301, 0.1646, 0.9984], ["N", 0.1653, 0.6666, 0.0131], ["N", 0.3349, 0.0032, 0.0135], ["N", 0.1666, 0.1683, 0.0136], ["N", 0.3314, 0.5003, 0.0134], ["N", 0.4991, 0.8346, 0.0127], ["N", 0.4997, 0.3354, 0.0137], ["N", 0.6649, 0.6685, 0.0133], ["N", 0.8328, 0.0015, 0.0129], ["N", 0.6679, 0.1693, 0.0129], ["N", 0.8323, 0.5018, 0.0136], ["N", 0.9988, 0.8342, 0.0132], ["N", 0.9971, 0.3323, 0.0119], ["Ga", 0.1665, 0.6664, 0.0536], ["Ga", 0.3338, 0.0005, 0.0538], ["Ga", 0.1668, 0.1672, 0.0539], ["Ga", 0.333, 0.5, 0.0537], ["Ga", 0.4997, 0.8333, 0.0535], ["Ga", 0.4999, 0.3337, 0.054], ["Ga", 0.6665, 0.667, 0.0537], ["Ga", 0.8331, 0.0004, 0.0536], ["Ga", 0.6672, 0.1669, 0.0536], ["Ga", 0.8336, 0.5005, 0.0539], ["Ga", 0.9997, 0.8333, 0.0537], ["Ga", 0.9994, 0.333, 0.053], ["N", 0.0, 0.5, 0.0671], ["N", 0.1667, 0.8333, 0.0671], ["N", 0.0, 0.0, 0.0671], ["N", 0.1667, 0.3333, 0.0671], ["N", 0.3333, 0.6667, 0.0671], ["N", 0.3333, 0.1667, 0.0671], ["N", 0.5, 0.5, 0.0671], ["N", 0.6667, 0.8333, 0.0671], ["N", 0.5, 0.0, 0.0671], ["N", 0.6667, 0.3333, 0.0671], ["N", 0.8333, 0.6667, 0.0671], ["N", 0.8333, 0.1667, 0.0671], ["Ga", 0.0, 0.5, 0.1077], ["Ga", 0.1667, 0.8333, 0.1077], ["Ga", 0.0, 0.0, 0.1077], ["Ga", 0.1667, 0.3333, 0.1077], ["Ga", 0.3333, 0.6667, 0.1077], ["Ga", 0.3333, 0.1667, 0.1077], ["Ga", 0.5, 0.5, 0.1077], ["Ga", 0.6667, 0.8333, 0.1077], ["Ga", 0.5, 0.0, 0.1077], ["Ga", 0.6667, 0.3333, 0.1077], ["Ga", 0.8333, 0.6667, 0.1077], ["Ga", 0.8333, 0.1667, 0.1077], ["N", 0.1667, 0.6667, 0.121], ["N", 0.3333, 1.0, 0.121], ["N", 0.1667, 0.1667, 0.121], ["N", 0.3333, 0.5, 0.121], ["N", 0.5, 0.8333, 0.121], ["N", 0.5, 0.3333, 0.121], ["N", 0.6667, 0.6667, 0.121], ["N", 0.8333, 1.0, 0.121], ["N", 0.6667, 0.1667, 0.121], ["N", 0.8333, 0.5, 0.121], ["N", 0.0, 0.8333, 0.121], ["N", 1.0, 0.3333, 0.121], ["Ga", 0.1667, 0.6667, 0.1616], ["Ga", 0.3333, 1.0, 0.1616], ["Ga", 0.1667, 0.1667, 0.1616], ["Ga", 0.3333, 0.5, 0.1616], ["Ga", 0.5, 0.8333, 0.1616], ["Ga", 0.5, 0.3333, 0.1616], ["Ga", 0.6667, 0.6667, 0.1616], ["Ga", 0.8333, 1.0, 0.1616], ["Ga", 0.6667, 0.1667, 0.1616], ["Ga", 0.8333, 0.5, 0.1616], ["Ga", 0.0, 0.8333, 0.1616], ["Ga", 1.0, 0.3333, 0.1616], ["N", 0.0, 0.5, 0.1749], ["N", 0.1667, 0.8333, 0.1749], ["N", 0.0, 0.0, 0.1749], ["N", 0.1667, 0.3333, 0.1749], ["N", 0.3333, 0.6667, 0.1749], ["N", 0.3333, 0.1667, 0.1749], ["N", 0.5, 0.5, 0.1749], ["N", 0.6667, 0.8333, 0.1749], ["N", 0.5, 0.0, 0.1749], ["N", 0.6667, 0.3333, 0.1749], ["N", 0.8333, 0.6667, 0.1749], ["N", 0.8333, 0.1667, 0.1749], ["Ga", 0.0, 0.5, 0.2155], ["Ga", 0.1667, 0.8333, 0.2155], ["Ga", 0.0, 0.0, 0.2155], ["Ga", 0.1667, 0.3333, 0.2155], ["Ga", 0.3333, 0.6667, 0.2155], ["Ga", 0.3333, 0.1667, 0.2155], ["Ga", 0.5, 0.5, 0.2155], ["Ga", 0.6667, 0.8333, 0.2155], ["Ga", 0.5, 0.0, 0.2155], ["Ga", 0.6667, 0.3333, 0.2155], ["Ga", 0.8333, 0.6667, 0.2155], ["Ga", 0.8333, 0.1667, 0.2155], ["N", 0.1667, 0.6667, 0.2287], ["N", 0.3333, 1.0, 0.2287], ["N", 0.1667, 0.1667, 0.2287], ["N", 0.3333, 0.5, 0.2287], ["N", 0.5, 0.8333, 0.2287], ["N", 0.5, 0.3333, 0.2287], ["N", 0.6667, 0.6667, 0.2287], ["N", 0.8333, 1.0, 0.2287], ["N", 0.6667, 0.1667, 0.2287], ["N", 0.8333, 0.5, 0.2287], ["N", 0.0, 0.8333, 0.2287], ["N", 1.0, 0.3333, 0.2287], ["H", 0.3333, 1.0, 0.2499], ["H", 0.1667, 0.1667, 0.2499], ["H", 0.3333, 0.5, 0.2499], ["H", 0.5, 0.8333, 0.2499], ["H", 0.6667, 0.6667, 0.2499], ["H", 0.6667, 0.1667, 0.2499], ["H", 0.8333, 0.5, 0.2499], ["H", 0.0, 0.8333, 0.2499], ["H", 1.0, 0.3333, 0.2499], ["O", 0.345, 0.915, 0.7325], ["O", 0.8197, 0.6611, 0.9619], ["O", 0.4942, 0.6335, 0.6727], ["O", 0.0338, 0.6759, 0.6767], ["Sc", 0.3373, 0.0077, 0.9405], ["O", 0.3283, 0.4474, 0.7215], ["Sc", 0.3257, 0.6075, 0.6998], ["Ca", 0.3522, 0.0229, 0.6476], ["O", 0.6318, 0.6278, 0.7253], ["O", 0.6567, 0.5116, 0.9144], ["O", 0.4912, 0.6453, 0.9152], ["O", 0.0133, 0.5109, 0.622], ["O", 0.8894, 0.0796, 0.7866], ["O", 0.2069, 0.6194, 0.7308], ["Sc", 0.6381, 0.7518, 0.76], ["O", 0.0017, 0.1376, 0.912], ["Sc", 0.5061, 0.8409, 0.6422], ["Sc", 0.1845, 0.1725, 0.6452], ["O", 0.1782, 0.824, 0.6221], ["O", 0.966, 0.1398, 0.6697], ["O", 0.5009, 0.1759, 0.9176], ["O", 0.6695, 0.4714, 0.6799], ["O", 0.8896, 0.6051, 0.8567], ["Ca", 0.9949, 0.3283, 0.9351], ["Sc", 0.4961, 0.3411, 0.9367], ["O", 0.969, 0.6248, 0.7428], ["O", 0.8107, 0.8255, 0.9153], ["Sc", 0.0704, 0.0959, 0.8705], ["Ca", 0.6649, 0.6392, 0.6442], ["Sc", 0.7756, 0.0614, 0.7534], ["Sc", 0.6638, 0.1922, 0.9388], ["O", 0.7619, 0.7612, 0.7909], ["O", 0.6654, 0.8305, 0.6211], ["Sc", 0.3397, 0.4878, 0.6423], ["O", 0.3328, 0.3399, 0.6677], ["O", 0.4961, 0.4999, 0.962], ["Sc", 0.4144, 0.4285, 0.7622], ["O", 0.1672, 0.5, 0.9114], ["O", 0.4915, 0.5011, 0.6181], ["Ca", 0.317, 0.2015, 0.8118], ["Sc", 0.3821, 0.7632, 0.7562], ["O", 0.8175, 0.3404, 0.9147], ["O", 0.5881, 0.9074, 0.769], ["O", 0.9459, 0.6509, 0.8019], ["O", 0.3308, 0.6603, 0.9614], ["O", 0.8231, 0.3178, 0.6792], ["O", 0.1261, 0.9424, 0.8049], ["O", 0.3362, 0.1792, 0.9621], ["Ca", 0.9731, 0.8254, 0.7698], ["O", 0.647, 0.628, 0.8561], ["O", 0.6746, 0.8407, 0.961], ["O", 0.8221, 0.819, 0.674], ["O", 0.5005, 0.9842, 0.6203], ["Sc", 0.2859, 0.9048, 0.8081], ["O", 0.0152, 0.3948, 0.7834], ["Ca", 0.1663, 0.6761, 0.9343], ["Sc", 0.1765, 0.6703, 0.647], ["Sc", 0.6589, 0.7916, 0.699], ["Sc", 0.807, 0.6922, 0.8804], ["O", 0.1783, 0.8491, 0.9629], ["O", 0.1948, 0.5159, 0.6672], ["Sc", 0.851, 0.9961, 0.9386], ["Sc", 0.4768, 0.4373, 0.6986], ["O", 0.6613, 0.3402, 0.962], ["O", 0.6619, 0.9599, 0.6746], ["O", 0.2638, 0.1701, 0.8587], ["Ca", 0.0212, 0.0285, 0.7046], ["Sc", 0.6552, 0.6669, 0.9388], ["Sc", 0.4866, 0.9567, 0.702], ["O", 0.5027, 0.1219, 0.6816], ["O", 0.8374, 0.6468, 0.6208], ["O", 0.5071, 0.3159, 0.7273], ["O", 0.8113, 0.1448, 0.9587], ["O", 0.0028, 0.1655, 0.8402], ["O", 0.9447, 0.885, 0.8586], ["O", 0.1702, 0.3316, 0.9611], ["O", 0.1875, 0.0228, 0.9149], ["O", 0.2374, 0.7402, 0.7846], ["O", 0.0432, 0.867, 0.7251], ["Ca", 0.4822, 0.1327, 0.7549], ["O", 0.9424, 0.1885, 0.7268], ["Ca", 0.1207, 0.3822, 0.7425], ["Sc", 0.1388, 0.762, 0.7167], ["O", 0.6613, 0.1312, 0.7251], ["Ca", 0.8443, 0.493, 0.6516], ["Ca", 0.8243, 0.9347, 0.8222], ["O", 0.3181, 0.1594, 0.6193], ["Sc", 0.0435, 0.2504, 0.8011], ["O", 0.9668, 0.6483, 0.9117], ["Ca", 0.0019, 0.3314, 0.646], ["Ca", 0.4646, 0.4918, 0.8805], ["Sc", 0.8327, 0.9972, 0.6421], ["Ca", 0.0079, 0.8341, 0.6473], ["O", 0.2186, 0.2943, 0.7793], ["O", 0.3503, 0.8148, 0.6718], ["O", 0.3368, 0.3417, 0.9164], ["Sc", 0.1749, 0.173, 0.936], ["O", 0.834, 0.1528, 0.6206], ["O", 0.7817, 0.9097, 0.7317], ["Sc", 0.0274, 0.7833, 0.8354], ["O", 0.9963, 0.004, 0.6209], ["Sc", 0.0405, 0.5839, 0.7768], ["Sc", 0.3184, 0.5014, 0.9362], ["Sc", 0.8285, 0.5072, 0.9375], ["Ca", 0.9777, 0.5004, 0.8811], ["Ca", 0.4914, 0.8308, 0.9346], ["O", 0.2215, 0.8437, 0.8473], ["O", 0.1738, 0.3321, 0.6204], ["Ca", 0.8379, 0.6529, 0.7097], ["O", 0.4894, 0.7821, 0.7184], ["O", 0.1633, 0.024, 0.6698], ["Sc", 0.8188, 0.1529, 0.6947], ["O", 0.5097, 0.0164, 0.9615], ["O", 0.4298, 0.0886, 0.7989], ["O", 0.3414, 0.8752, 0.9137], ["O", 0.5105, 0.3976, 0.793], ["O", 0.3429, 0.6698, 0.6215], ["Ca", 0.0058, 0.8367, 0.9358], ["Sc", 0.6384, 0.2866, 0.6993], ["Ca", 0.3243, 0.0172, 0.8792], ["O", 0.0052, 0.0139, 0.962], ["O", 0.9828, 0.5017, 0.9613], ["O", 0.4377, 0.6168, 0.7693], ["Ca", 0.7063, 0.5598, 0.8147]]}, "definitions": "The barrier for holes is the channel's valence edge less the insulator's, and that for electrons is the insulator's conduction edge less the channel's. By our own rule, the glass's valence edge passes over one filled level for every 20 anions, which in oxides usually puts it 0.2 to 0.7 eV under the highest, and with nitrogen can put it further. Its conduction edge passes over up to as many empty levels that are spread over fewer than ten atoms.", "run_times": ["r²SCAN and HSE06 on the channel's crystal (4 atoms): 11 s on 16 vCPUs (Intel Xeon).", "melt, quench and vibrations of the glass with PET-MAD, 6 runs (108 atoms): 1,747 to 2,456 s each on 4 vCPUs (AMD EPYC).", "r²SCAN relaxation of the glass in the DFT code, 6 runs (108 atoms): 150 to 743 s each on 16 vCPUs (AMD EPYC, Intel Xeon).", "levels of the glass in the DFT code, once with HSE06 and twice with dielectric-dependent PBE0, 6 runs (108 atoms): 341 to 473 s each on 16 vCPUs (AMD EPYC, Intel Xeon).", "melt and quench of the insulator on the channel with PET-MAD, 10 runs (292 atoms): 1,396 to 2,724 s each on 16 vCPUs (AMD EPYC).", "r²SCAN relaxation of the stack in the DFT code, 10 runs (382 atoms): 433 to 1,124 s each on 16 vCPUs (Intel Xeon)."]}